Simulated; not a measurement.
{"formula": "Sr4ScTi3O12", "space_group": "Im-3m", "property": "magnetic ground state among collinear orders", "method": {"name": "r²SCAN", "program": "dft", "known_error": "On oxides and halides that come out as metals without a U in our tests, it told rightly whether a magnet has a net moment or is an antiferromagnet in 25 of 44, and gave moments to 32 of 38 that have no magnetic order. Its competing phases and elements may have used any of our builds. Put on one zero, their energies agreed within 0.13 meV per atom in nine of ten, but about one magnetic run in fifty ended in another state."}, "notes": ["The moments are spins alone, and a site's is that within a sphere whose radius is about 0.4 of its atom's shortest bond.", "A label such as O1 counts that element's sites, in the structure's order.", "Without a U, r²SCAN can turn an insulating oxide or halide with moments into a metal.", "r²SCAN can give a metal moments that are too large, or that the real one lacks, and can choose the wrong order."], "caution": "Some of these results are doubtful; see the notes after them.", "structure": {"cell": {"a": 7.911}, "sites": [["Sr", "8c", 0.25, 0.25, 0.25], ["Sc", "2a", 0, 0, 0], ["Ti", "6b", 0, 0.5, 0.5], ["O", "12d", 0.25, 0, 0.5], ["O", "12e", 0.2595, 0, 0]], "relaxed_in": "r²SCAN", "starting_structure": "a calculated one from the Alexandria database"}, "values": {"magnetic_order": "ferromagnetic", "kind_of_order_is_decided_in_this_method": false, "net_moment_μB_per_formula_unit": 0.97, "magnetisation_T": 0.046, "site_moments_μB": {"O1": 0.1, "O2": 0.08}, "spin_polarisation_at_fermi_level_percent": -59, "list_of_orders": [{"order": "parallel spins", "energy_meV_per_magnetic_atom": -1.6}, {"order": "no moments", "energy_meV_per_magnetic_atom": 0}]}, "ground_state": {"method": "r²SCAN", "program": "dft", "energy_above_hull_meV_per_atom": 31}, "notes_on_the_results": {"notes": ["By their coarse meshes of k-points, the list's energies can be several meV off.", "The polarisation is averaged over about 0.1 eV, and is negative since it favours the minority spin.", "The magnetic order is undecided, since the lowest states are too close to rank with confidence. One of them has no moments, and the values are for another.", "This is the lowest state found from five collinear starts. The list's distances and energies, per O, are from rougher runs with fewer k-points, on the structure relaxed from parallel spins. With the full k-points, and relaxed only where that promised a gain, the best other state lies 0.9 meV per O higher.", "The ground state's Fermi level lies about 0.3 eV below a gap of about 2.6 eV, with 1 hole between them for every 20 atoms. A functional without exact exchange, or a high symmetry, can spread out a carrier that the real crystal traps. The majority spin has a gap of 2.94 eV, with the Fermi level within 0.05 eV of its lower edge."]}}